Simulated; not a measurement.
{"formula": "K2CeThSe4", "space_group": "P2/m", "property": "magnetic ground state among collinear orders", "method": {"name": "r²SCAN+rVV10", "program": "dft", "known_error": "On compounds of Ce, Yb and the actinides in our tests, it told rightly whether a magnet has a net moment or is an antiferromagnet in 29 of 41, and gave moments to 30 of 43 that have no magnetic order. Its competing phases and elements may have used any of our builds. Put on one zero, their energies agreed within 0.13 meV per atom in nine of ten, but about one magnetic run in fifty ended in another state."}, "notes": ["The moments are spins alone, and a site's is that within a sphere whose radius is about 0.4 of its atom's shortest bond.", "The values with spin–orbit coupling rest on a further run, with no atom moved and the spins started along c. All the others leave it out. A small change in Ce's spin doesn't show that the coupling matters little.", "r²SCAN leaves the 4f electron of trivalent Ce at the Fermi level, which can make an insulator a metal. A partly filled 4f shell has several states in r²SCAN, and a calculation can end in one that is up to 0.1 eV per atom above the lowest.", "r²SCAN+rVV10 can give a metal moments that are too large, or that the real one lacks, and can choose the wrong order.", "The moment on Ce is the spin alone, without the orbital moment, which opposes the spin and is usually larger."], "caution": "Some of these results are doubtful; see the notes after them.", "values": {"magnetic_order": "antiferromagnetic", "kind_of_order_is_decided_in_this_method": true, "net_moment_μB_per_formula_unit": 0.0, "site_moments_μB": {"Ce": [1.14, -1.14], "Th": [0.1, -0.1]}, "with_spin_orbit": {"sizes_of_spin_moments_μB": {"Ce": 1.13}}, "without_it_on_the_same_k_points": {"sizes_of_spin_moments_μB": {"Ce": 1.15}}, "list_of_orders": [{"order": "the ground state's order (spins opposed in none of the Ce–Ce pairs at 4.29 Å, none at 7.46 Å and all at 7.99 Å)", "energy_meV_per_magnetic_atom": -5.7}, {"order": "parallel spins", "energy_meV_per_magnetic_atom": 0}, {"order": "spins opposed in all of the Ce–Ce pairs at 4.29 Å, all at 7.46 Å and none at 7.99 Å", "energy_meV_per_magnetic_atom": 4.3}, {"order": "spins opposed in none of the Ce–Ce pairs at 4.29 Å, all at 7.46 Å and none at 7.99 Å", "energy_meV_per_magnetic_atom": 6.4}]}, "structure": {"cell": {"a": 7.462, "b": 4.293, "c": 7.994, "beta": 107.98}, "sites": [["K", "1a", 0, 0, 0], ["K", "1e", 0.5, 0.5, 0], ["Ce", "1f", 0, 0.5, 0.5], ["Th", "1g", 0.5, 0, 0.5], ["Se", "2m", 0.2465, 0, 0.718], ["Se", "2n", 0.2659, 0.5, 0.2818]], "relaxed_in": "r²SCAN+rVV10", "starting_structure": "a calculated one from the Alexandria database"}, "ground_state": {"method": "r²SCAN+rVV10", "program": "dft", "energy_above_hull_meV_per_atom": 35}, "notes_on_the_results": {"notes": ["By their coarse meshes of k-points, the list's energies can be several meV off.", "Spins are parallel out to 7.46 Å, and opposed in all of the Ce–Ce pairs at 7.99 Å and in none at 8.59 Å. The spins form alternating (001) layers, 7.6 Å apart.", "This is the lowest state found from ten collinear starts. The list's distances and energies, per Ce, are from rougher runs with fewer k-points, on the structure relaxed from parallel spins. With the full k-points, and relaxed only where that promised a gain, this state lies 4.8 meV per Ce below parallel spins. Relaxing this order promised next to no gain, so its structure is the one to which the parallel start relaxed. The list leaves out further states, from +8.1 up."]}}